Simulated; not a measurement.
{"formula": "Ca2PdPtGe4", "space_group": "Amm2", "property": "relaxed structure and formation energy", "method": {"name": "r²SCAN", "program": "dft", "known_error": "On alloys and other crystals with few anions or none in our tests, it missed measured formation enthalpies by 0.05 eV per atom and volumes by 1.5% on average. Its competing phases and elements may have used any of our builds. Put on one zero, their energies agreed within 0.13 meV per atom in nine of ten, but about one magnetic run in fifty ended in another state."}, "notes": ["A learned potential took the relaxation's first steps, and DFT finished it. No distortion of lower symmetry was looked for, except any that an order of spins or orbitals brings, so the crystal may be unstable against one.", "The values with spin–orbit coupling rest on a further run, with no atom moved. All the others leave it out.", "The hull is built from a list of measured and predicted phases of these elements, in the same method. Most of those were relaxed by a learned potential and then loosely by DFT, which in a few left the potential's cell as it was.", "In our tests the cohesive energies of 22 transition metals missed by 0.4 eV per atom on average, and a compound carries its elements' errors in proportion.", "The states at the Fermi level are averaged over about 0.1 eV.", "A label such as Ca1 counts that element's sites, in the structure's order.", "The formation energy is relative to fcc Ca, fcc Pd (ferromagnetic in r²SCAN, unlike the real metal; the moments lower that metal by about 10 meV per Pd atom), fcc Pt and diamond Ge.", "Our list of phases has no other structure of this formula, so none was compared."], "structure": {"cell": {"a": 6.738, "b": 4.275, "c": 10.714}, "sites": [["Ca", "2a", 0, 0, 0], ["Ca", "2b", 0.5, 0, 0.1586], ["Pd", "2a", 0, 0, 0.2762], ["Pt", "2b", 0.5, 0, 0.8826], ["Ge", "4c", 0.1985, 0, 0.7169], ["Ge", "4c", 0.3001, 0, 0.4384]], "relaxed_in": "r²SCAN", "before_relaxation": {"source": "a calculated one from the Open Quantum Materials Database", "space_group": "Amm2", "cell": {"a": 6.817, "b": 4.298, "c": 10.748}, "sites": [["Ca", "2a", 0, 0, 0], ["Ca", "2b", 0.5, 0, 0.1566], ["Pd", "2a", 0, 0, 0.2761], ["Pt", "2b", 0.5, 0, 0.8805], ["Ge", "4c", 0.2, 0, 0.7169], ["Ge", "4c", 0.2987, 0, 0.4365]]}}, "values": {"formation_energy_eV_per_atom": -0.668, "energy_above_hull_meV_per_atom": 65, "cohesive_energy_eV_per_atom": 4.35, "band_gap_eV": 0.0, "states_at_fermi_level_per_eV_per_atom": 0.29, "unenhanced_sommerfeld_coefficient_mJ_per_K2_per_mol_of_atoms": 0.69, "density_g_per_cm3": 7.23, "volume_Å3_per_atom": 19.29, "magnetic_order": "none", "formation_energy_with_spin_orbit_eV_per_atom": -0.661, "band_gap_with_spin_orbit_eV": 0.0, "states_at_fermi_level_with_spin_orbit_per_eV_per_atom": 0.29, "dimensions_of_bonding": 3, "is_polar": true, "nearest_neighbours_Å": {"Pd–Ge": 2.6, "Pt–Ge": 2.6, "Ca–Pd": 2.96, "Ca–Pt": 2.96}, "neighbours": {"Ca1": "3 Pd (1 at 2.96 and 2 at 3.21 Å), 10 Ge (4 at 3.02, 2 at 3.32 and 4 at 3.43 Å), 2 Pt at 3.60 Å and 2 Ca at 3.77 Å", "Ca2": "3 Pt (1 at 2.96 and 2 at 3.21 Å), 10 Ge (4 at 3.01, 2 at 3.29 and 4 at 3.46 Å), 2 Pd at 3.60 Å and 2 Ca at 3.77 Å", "Pd": "6 Ge (4 at 2.60 and 2 at 2.67 Å) and 3 Ca (1 at 2.96 and 2 at 3.21 Å)", "Pt": "6 Ge (4 at 2.60 and 2 at 2.70 Å) and 3 Ca (1 at 2.96 and 2 at 3.21 Å)", "Ge1": "2 Pd at 2.60 Å, 2 Ge at 2.68 and 3.06 Å, 1 Pt at 2.70 Å and 5 Ca (2 at 3.01, 1 at 3.32 and 2 at 3.43 Å) [2 more Ge at 3.27 Å]", "Ge2": "2 Pt at 2.60 Å, 1 Pd at 2.67 Å, 2 Ge at 2.69 and 3.06 Å and 5 Ca (2 at 3.02, 1 at 3.29 and 2 at 3.46 Å) [2 more Ge at 3.27 Å]"}, "lowest_mixture_of_other_formulas": [{"formula": "CaPtGe2", "space_group": "Immm", "share_of_atoms": 0.5, "formation_energy_eV_per_atom": -0.787, "structure_is_from": "the Materials Project"}, {"formula": "Ca2PdGe3", "space_group": "P6/mmm", "share_of_atoms": 0.25, "formation_energy_eV_per_atom": -0.746}, {"formula": "CaPd2Ge2", "space_group": "I4/mmm", "share_of_atoms": 0.208, "formation_energy_eV_per_atom": -0.729, "structure_is_from": "the Materials Project"}, {"formula": "Ge", "share_of_atoms": 0.042}], "energy_above_that_mixture_meV_per_atom": 65}, "notes_on_the_results": {"notes": ["No moments survive from a start with parallel spins."]}, "run_times": {"relaxation_and_ground_state": ["The learned potential PET-MAD, first guess at the structure, which DFT may not use (8 atoms): 16 s on 4 vCPUs (AMD EPYC).", "r²SCAN single point, 4 runs (8 atoms): from 13 s (240 k-points, light settings) to 34 s (600 k-points) on 4 vCPUs (AMD EPYC), summing to 86 s.", "r²SCAN relaxation, 2 runs (8 atoms, 7 steps): 14 s (240 k-points) and 35 s (600 k-points) on 16 vCPUs (AMD EPYC).", "r²SCAN single point with band energies (8 atoms, 300 k-points, bands at 235 k-points): 24 s on 16 vCPUs (AMD EPYC).", "r²SCAN single point with density of states (8 atoms, 144 k-points, 1,152-point k-mesh for the density of states): 15 s on 16 vCPUs (AMD EPYC).", "r²SCAN+SOC single point with density of states (8 atoms, 144 k-points, 1,152-point k-mesh for the density of states): 40 s on 16 vCPUs (AMD EPYC).", "Together these used 41 vCPU-minutes."]}}